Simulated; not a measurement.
{"formula": "KAgZnBr4", "space_group": "P2_1/m", "property": "relaxed structure and formation energy", "method": {"name": "r²SCAN+rVV10", "program": "dft"}, "notes": ["The hull is built from a list of measured and predicted phases of these elements, in the same method. Most of those were relaxed by a learned potential and then loosely by DFT, which in a few left the potential's cell as it was.", "In our tests the cohesive energies of 22 transition metals missed by 0.4 eV per atom on average, and a compound carries its elements' errors in proportion.", "A label such as Br1 counts that element's sites, in the structure's order.", "The formation energy is relative to bcc K, fcc Ag, hcp Zn and solid Br₂.", "Our list of phases has no other structure of this formula, so none was compared.", "r²SCAN+rVV10 puts Cu's and Ag's filled d levels too high, so such a compound's gap is typically 1 to 2 eV too narrow, and can close."], "structure": {"cell": {"a": 6.565, "b": 7.326, "c": 8.711, "beta": 105.62}, "sites": [["K", "2e", 0.2269, 0.25, 0.0569], ["Ag", "2e", 0.1988, 0.25, 0.5426], ["Zn", "2e", 0.7785, 0.25, 0.6789], ["Br", "2e", 0.5329, 0.25, 0.4226], ["Br", "2e", 0.62, 0.25, 0.8947], ["Br", "4f", 0.0305, -0.0014, 0.7222]], "relaxed_in": "r²SCAN+rVV10", "before_relaxation": {"source": "a calculated one from the Alexandria database", "space_group": "P2_1/m", "cell": {"a": 6.751, "b": 7.71, "c": 8.961, "beta": 103.36}, "sites": [["K", "2e", 0.2262, 0.25, 0.0552], ["Ag", "2e", 0.1612, 0.25, 0.5205], ["Zn", "2e", 0.7675, 0.25, 0.6877], ["Br", "2e", 0.5245, 0.25, 0.4453], ["Br", "2e", 0.6456, 0.25, 0.9197], ["Br", "4f", 0.0188, 0.0084, 0.7169]]}}, "values": {"formation_energy_eV_per_atom": -1.113, "energy_above_hull_meV_per_atom": 28, "cohesive_energy_eV_per_atom": 2.78, "band_gap_eV": 3.2, "gap_is_direct": false, "least_direct_gap_eV": 3.23, "density_g_per_cm3": 4.38, "volume_Å3_per_atom": 28.82, "magnetic_order": "none", "dimensions_of_bonding": 3, "is_polar": false, "nearest_neighbours_Å": {"Zn–Br": 2.38, "Ag–Br": 2.67, "K–Br": 3.26}, "neighbours": {"K": "9 Br at 3.26 to 3.85 Å and 1 Zn at 3.78 Å", "Ag": "6 Br (5 at 2.67 to 3.01 and 1 at 3.53 Å) and 1 Zn at 3.28 Å [distorted AgBr₆ trigonal prism; 2 more Br at 4.04 Å]", "Zn": "4 Br (2 at 2.38 and 2 at 2.44 Å) [ZnBr₄ tetrahedron, angles 98 to 114°]", "Br1": "1 Zn at 2.38 Å, 1 Ag at 2.67 Å (Zn–Br–Ag 93°) and 1 K at 3.28 Å", "Br2": "1 Zn at 2.38 Å, 4 K (1 at 3.26, 2 at 3.79 and 1 at 3.85 Å) and 1 Ag at 3.53 Å", "Br3": "1 Zn at 2.44 Å, 2 Ag at 2.83 and 3.01 Å and 2 K at 3.40 and 3.41 Å"}, "lowest_mixture_of_other_formulas": [{"formula": "K2ZnBr4", "space_group": "P2_1", "share_of_atoms": 0.5, "formation_energy_eV_per_atom": -1.598, "structure_is_from": "the Materials Project"}, {"formula": "AgBr", "space_group": "Fm-3m", "share_of_atoms": 0.286, "formation_energy_eV_per_atom": -0.436, "structure_is_from": "the Materials Project"}, {"formula": "ZnBr2", "space_group": "I4_1/acd", "share_of_atoms": 0.214, "formation_energy_eV_per_atom": -1.011, "structure_is_from": "the Materials Project"}], "energy_above_that_mixture_meV_per_atom": 28}, "notes_on_the_results": {"notes": ["DFT reaches this structure both by itself and after a learned potential has taken the relaxation's first steps. No distortion of lower symmetry was looked for, except any that an order of spins or orbitals brings, so the crystal may be unstable against one.", "Through its 6 Br, Ag shares edges with 2 Ag and 2 Zn, and corners with 2 Zn. Through its 4 Br, Zn shares edges with 2 Ag, and corners with 2 Ag. That count leaves out K.", "No moments survive from a start with parallel spins.", "The band gap is indirect, from the zone-boundary point k = (0, 0, 0.5) to Γ. The least direct gap lies at Γ. Here k is in the reciprocal axes of the conventional cell."], "on_the_method": {"known_error": "On compounds with a large volume per atom in our tests, it missed measured formation enthalpies by 0.06 eV per atom and volumes by 1.7% on average. Its competing phases and elements may have used any of our builds. Put on one zero, their energies agreed within 0.13 meV per atom in nine of ten, but about one magnetic run in fifty ended in another state."}}, "run_times": {"relaxation_and_ground_state": ["The learned potential PET-MAD, first guess at the structure, which DFT may not use (14 atoms): 10 s on 4 vCPUs (AMD EPYC).", "r²SCAN+rVV10 single point, 2 runs (14 atoms, 24 k-points, spin-polarised): 19 to 20 s each on 4 vCPUs (Intel Xeon).", "r²SCAN+rVV10 single point (14 atoms, 96 k-points): 8 s on 16 vCPUs (Intel Xeon).", "r²SCAN+rVV10 relaxation, 2 runs (14 atoms): 5 s (24 k-points, 6 steps) and 7 s (18 k-points, 5 steps) on 16 vCPUs.", "r²SCAN+rVV10 single point with band energies, 2 runs (14 atoms, 24 k-points): 6 s (bands at 85 k-points) and 10 s (bands at 35 k-points) on 16 vCPUs.", "Together these used 13 vCPU-minutes."]}}